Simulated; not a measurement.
{"formula": "K2Hg3Si2S8", "space_group": "C2", "property": "effective masses", "method": {"name": "r²SCAN+rVV10 without spin–orbit coupling or phonons, as the bare bands' conductivity masses, averaged over each edge's carriers at 300 K", "program": "The DFT code and BoltzTraP2 26.3.1", "known_error": "In our tests against HSE06 with spin–orbit coupling, r²SCAN's mean masses were 8% off for the electrons of 12 semiconductors and 13% off for the holes of nine, which were mostly too light."}, "notes": ["A carrier's mass is the harmonic mean over directions.", "The distance to the next band is the least at one k-point, among the states within 0.1 eV of the edge.", "Coordinates of k are in the reciprocal axes of the conventional cell.", "The remaining notes are on the crystal's structure and ground state.", "The gap in r²SCAN+rVV10 is typically 20 to 30% too narrow, by our tests."], "values": {"electron_mass_mₑ": 0.47, "electron_masses_by_direction_mₑ": {"along [101]": 0.3, "along [10−1]": 0.51, "along b": 0.92}, "electron_density_of_states_mass_mₑ": 0.5, "effective_density_of_conduction_states_at_300_K_per_cm3": 8.9e+18, "conduction_bottom_at": "Γ", "distance_to_the_next_conduction_band_eV": 0.58, "hole_mass_mₑ": 0.81, "hole_masses_by_direction_mₑ": {"at 16° from [10−1]": 0.59, "along b": 0.82, "at 16° from [101]": 1.3}, "hole_density_of_states_mass_mₑ": 0.81, "effective_density_of_valence_states_at_300_K_per_cm3": 1.8e+19, "valence_top_at": "zone-boundary point k = (1, 0, 0)", "distance_to_the_next_valence_band_eV": 0.36}, "structure": {"cell": {"a": 9.61, "b": 8.132, "c": 9.58, "beta": 93.98}, "sites": [["K", "4c", 0.2235, 0, 0.7355], ["Hg", "2a", 0, 0.321, 0], ["Hg", "2a", 0, 0.8077, 0], ["Hg", "2b", 0, 0.6363, 0.5], ["Si", "4c", 0.2345, 0.4961, 0.7674], ["S", "4c", 0.0457, 0.3551, 0.7538], ["S", "4c", 0.0817, 0.8475, 0.2431], ["S", "4c", 0.2391, 0.6363, 0.5765], ["S", "4c", 0.2507, 0.1384, 0.0506]], "relaxed_in": "r²SCAN+rVV10", "starting_structure": "a calculated one from the Open Quantum Materials Database"}, "ground_state": {"method": "r²SCAN+rVV10", "program": "dft", "energy_above_hull_meV_per_atom": 0, "magnetic_order": "none"}, "run_times": {"this_property": ["r²SCAN+rVV10 single point with band energies, 6 runs (15 atoms, 30 k-points): from 9 s (bands at 44 k-points) to 67 s (bands at 259 k-points) on 16 vCPUs, summing to 3.7 min.", "BoltzTraP2, band interpolation and Boltzmann transport (15 atoms, 3 bands, 596 irreducible k-points): 24 s on 4 vCPUs (Intel Xeon).", "Together these used 61 vCPU-minutes."]}}